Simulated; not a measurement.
{"formula": "C21H19P", "space_group": "P1", "property": "orbital make-up of the electronic states", "method": {"name": "r²SCAN+rVV10, with Löwdin's projections of the states", "program": "our DFT code", "known_error": "In our tests on 61 crystals, our DFT code and VASP agreed within 0.05 eV on a centre and 1 point on a share nine times in ten, but another choice of orbitals often changes a share by 10 to 60% of itself, and typically moves a centre by 0.1 eV, or by 0.3 for an early metal's d and 0.7 for a metal's p."}, "notes": ["Our DFT code projects the states on free atoms' orbitals, made orthogonal by Löwdin's method, and our own script averages over energy, so counts and shares are approximate.", "A shell's centre is the mean energy of the middle 80% of its filled states, over all its element's atoms, and its marks are the means around their 10% and 90% points. Its count includes its share of the bonds, so a formally empty shell has one too.", "Energies are from the valence-band top, and states are counted down to −12 eV, or −17 for C 2p and P 3p. A shell may have gaps between its marks, so its centre is a mean and needn't be a level. Weight in a distant band can pull a mark far out, and the centre too.", "The shares of the highest filled and the lowest empty state are means over any states that are degenerate with them. Those within 0.3 eV can differ, since a flatter band nearby can outweigh that state.", "The rest of the states lies in shells that aren't named, such as most elements' outer s, or in no orbital, as between the atoms.", "The remaining notes are on the crystal's structure and ground state.", "In a crystal of molecules, the gap in r²SCAN+rVV10 was typically 35 to 45% narrower than by G₀W₀ in our tests."], "values": {"filled_shells": {"C 2p": {"electrons_per_atom": 3.1, "centre_eV": -5.19, "lower_mark_eV": -11.2, "upper_mark_eV": -1.3}, "H 1s": {"electrons_per_atom": 0.7, "centre_eV": -5.82, "lower_mark_eV": -10.0, "upper_mark_eV": -3.1}, "P 3p": {"electrons_per_atom": 3.0, "centre_eV": -3.29, "lower_mark_eV": -9.9, "upper_mark_eV": -0.2}}, "shares_within_0.3_eV_of_the_valence_band_top_percent": {"C 2p": 56, "P 3p": 31, "H 1s": 3, "the rest": 10}, "shares_within_0.3_eV_of_the_conduction_band_bottom_percent": {"C 2p": 85, "P 3p": 3, "H 1s": 3, "the rest": 9}, "shares_of_the_highest_filled_state_percent": {"C 2p": 54, "P 3p": 33, "H 1s": 3, "the rest": 10}, "shares_of_the_lowest_empty_state_percent": {"C 2p": 86, "H 1s": 3, "P 3p": 3, "the rest": 9}}, "structure": {"cell": {"a": 5.526, "b": 8.069, "c": 8.996, "alpha": 102.17, "beta": 102.31, "gamma": 92.35}, "sites": [["C", "1a", 0, 0, 0], ["C", "1a", 0.0045, 0.1556, 0.9573], ["C", "1a", 0.0735, 0.7282, 0.3178], ["C", "1a", 0.1363, 0.7965, 0.4781], ["C", "1a", 0.2585, 0.3316, 0.5597], ["C", "1a", 0.3216, 0.2711, 0.418], ["C", "1a", 0.3343, 0.5153, 0.8231], ["C", "1a", 0.4049, 0.4645, 0.6744], ["C", "1a", 0.4688, 0.6045, 0.9626], ["C", "1a", 0.5311, 0.3436, 0.3834], ["C", "1a", 0.5698, 0.938, 0.8656], ["C", "1a", 0.5753, 0.093, 0.8215], ["C", "1a", 0.605, 0.2841, 0.2316], ["C", "1a", 0.6133, 0.538, 0.6378], ["C", "1a", 0.6734, 0.4786, 0.4955], ["C", "1a", 0.6926, 0.8645, 0.2982], ["C", "1a", 0.7531, 0.9309, 0.4582], ["C", "1a", 0.7819, 0.8899, 0.9558], ["C", "1a", 0.7917, 0.2022, 0.8673], ["C", "1a", 0.8518, 0.7622, 0.2258], ["C", "1a", 0.9758, 0.8972, 0.5485], ["H", "1a", 0.0214, 0.9494, 0.6736], ["H", "1a", 0.1673, 0.9628, 0.0683], ["H", "1a", 0.0943, 0.2738, 0.5838], ["H", "1a", 0.1742, 0.2403, 0.9931], ["H", "1a", 0.1981, 0.6471, 0.2644], ["H", "1a", 0.1438, 0.4721, 0.8206], ["H", "1a", 0.2069, 0.1656, 0.3336], ["H", "1a", 0.3097, 0.7687, 0.5469], ["H", "1a", 0.3727, 0.6244, 0.0577], ["H", "1a", 0.3992, 0.8542, 0.8308], ["H", "1a", 0.4093, 0.1289, 0.7515], ["H", "1a", 0.5068, 0.1625, 0.1651], ["H", "1a", 0.5204, 0.8936, 0.2288], ["H", "1a", 0.5678, 0.3766, 0.1581], ["H", "1a", 0.6278, 1.01, 0.5126], ["H", "1a", 0.7271, 0.6455, 0.7187], ["H", "1a", 0.8044, 0.2705, 0.2506], ["H", "1a", 0.7937, 0.3236, 0.8339], ["H", "1a", 0.8344, 0.5383, 0.47], ["P", "1a", 0.7933, 0.684, 0.0134]], "relaxed_in": "r²SCAN+rVV10", "starting_structure": "a measured one from the Crystallography Open Database"}, "ground_state": {"method": "r²SCAN+rVV10", "program": "our DFT code", "energy_above_hull_meV_per_atom": 160, "magnetic_order": "none"}, "notes_on_the_results": {"notes": ["The remaining notes are on the crystal's structure and ground state.", "Its volume ends 6% smaller than in the measured structure from which it began. The calculation leaves out thermal and zero-point expansion."]}, "run_times": {"this_property": ["Our DFT code, r²SCAN+rVV10 single point with density of states (41 atoms, 60 k-points, 539-point k-mesh for the density of states): 2.0 min on 16 vCPUs (AMD EPYC)."]}}